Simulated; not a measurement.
{"formula": "RhPt4Cu7", "space_group": "P-3m1", "property": "relaxed structure and formation energy", "method": {"name": "r²SCAN", "program": "dft", "known_error": "On alloys and other crystals with few anions or none in our tests, it missed measured formation enthalpies by 0.05 eV per atom and volumes by 1.5% on average. Its competing phases and elements may have used any of our builds. Put on one zero, their energies agreed within 0.13 meV per atom in nine of ten, but about one magnetic run in fifty ended in another state."}, "notes": ["A learned potential took the relaxation's first steps, and DFT finished it. No distortion of lower symmetry was looked for, except any that an order of spins or orbitals brings, so the crystal may be unstable against one.", "The values with spin–orbit coupling rest on a further run, with no atom moved and the spins started along c. All the others leave it out.", "The hull is built from a list of measured and predicted phases of these elements, in the same method. Most of those were relaxed by a learned potential and then loosely by DFT, which in a few left the potential's cell as it was.", "In our tests the cohesive energies of 22 transition metals missed by 0.4 eV per atom on average, and a compound carries its elements' errors in proportion.", "The states at the Fermi level are averaged over about 0.1 eV.", "A label such as Pt1 counts that element's sites, in the structure's order.", "The formation energy is relative to fcc Rh, fcc Pt and fcc Cu.", "Our list of phases has no other structure of this formula, so none was compared.", "The magnetic orders were compared without spin–orbit coupling, which is strong on Rh, and can change which is lowest."], "caution": "Some of these results are doubtful; see the notes after them.", "values": {"formation_energy_eV_per_atom": -0.103, "energy_above_hull_meV_per_atom": 53, "cohesive_energy_eV_per_atom": 4.72, "band_gap_eV": 0.0, "states_at_fermi_level_per_eV_per_atom": 0.47, "unenhanced_sommerfeld_coefficient_mJ_per_K2_per_mol_of_atoms": 1.11, "density_g_per_cm3": 13.93, "volume_Å3_per_atom": 13.2, "magnetic_order": "ferromagnetic", "kind_of_order_is_decided_in_this_method": false, "formation_energy_with_spin_orbit_eV_per_atom": -0.098, "band_gap_with_spin_orbit_eV": 0.0, "states_at_fermi_level_with_spin_orbit_per_eV_per_atom": 0.48, "dimensions_of_bonding": 3, "is_polar": false, "nearest_neighbours_Å": {"Cu–Cu": 2.49, "Rh–Cu": 2.6, "Pt–Cu": 2.65}, "neighbours": {"Rh": "6 Cu at 2.60 Å and 6 Rh at 2.69 Å [cuboctahedron]", "Pt1 and Pt2": "6 Cu at 2.65 to 2.66 Å and 6 Pt at 2.69 Å [cuboctahedron]", "Cu1": "6 Pt at 2.65 Å and 6 Cu at 2.69 Å [cuboctahedron]", "Cu2 and Cu3": "9 Cu at 2.49 to 2.69 Å and 3 Pt at 2.66 Å [cuboctahedron]", "Cu4": "3 Rh at 2.60 Å, 3 Pt at 2.66 Å and 6 Cu at 2.69 Å [cuboctahedron]"}, "lowest_mixture_of_other_formulas": [{"formula": "PtCu3", "space_group": "Pm-3m", "share_of_atoms": 0.5, "formation_energy_eV_per_atom": -0.158, "structure_is_from": "the Materials Project"}, {"formula": "PtCu", "space_group": "R-3m", "share_of_atoms": 0.417, "formation_energy_eV_per_atom": -0.184, "structure_is_from": "the Materials Project"}, {"formula": "Rh", "share_of_atoms": 0.083}], "energy_above_that_mixture_meV_per_atom": 53}, "structure": {"cell": {"a": 2.687, "c": 25.324}, "sites": [["Rh", "1a", 0, 0, 0], ["Pt", "2d", "1/3", "2/3", 0.1678], ["Pt", "2d", "1/3", "2/3", 0.4152], ["Cu", "1b", 0, 0, 0.5], ["Cu", "2c", 0, 0, 0.253], ["Cu", "2d", "1/3", "2/3", 0.6701], ["Cu", "2d", "1/3", "2/3", 0.9175]], "relaxed_in": "r²SCAN", "before_relaxation": {"source": "a calculated one from the Alexandria database", "space_group": "P-3m1", "cell": {"a": 2.712, "c": 25.724}, "sites": [["Rh", "1a", 0, 0, 0], ["Pt", "2d", "1/3", "2/3", 0.1677], ["Pt", "2d", "1/3", "2/3", 0.4153], ["Cu", "1b", 0, 0, 0.5], ["Cu", "2c", 0, 0, 0.2529], ["Cu", "2d", "1/3", "2/3", 0.6698], ["Cu", "2d", "1/3", "2/3", 0.9176]]}}, "notes_on_the_results": {"notes": ["The magnetic order is undecided, since the lowest states are too close to rank with confidence. DFT often gives a metal weak moments that the real one lacks, so this one's may not be real."]}, "run_times": {"relaxation_and_ground_state": ["The learned potential PET-MAD, first guess at the structure, which DFT may not use (12 atoms): 11 s on 4 vCPUs (Intel Xeon).", "r²SCAN single point, 2 runs (12 atoms): 19 s (441 k-points, light settings) and 21 s (81 k-points, spin-polarised) on 4 vCPUs (Intel Xeon).", "r²SCAN single point, 9 runs (spin-polarised): from 6 s (12 atoms, 441 k-points, light settings) to 4.3 min (48 atoms, 128 k-points, light settings) on 16 vCPUs, summing to 9.6 min.", "r²SCAN relaxation, 4 runs (spin-polarised, 5 steps): from 14 s (12 atoms, 392 k-points) to 63 s (24 atoms, 324 k-points) on 16 vCPUs, summing to 2.4 min.", "r²SCAN single point, 2 runs (48 atoms, 128 k-points, spin-polarised, light settings): 10 to 12 min each on 16 vCPUs (Intel Xeon).", "r²SCAN single point with band energies (12 atoms, 648 k-points, bands at 170 k-points, spin-polarised): 48 s on 16 vCPUs (Intel Xeon).", "r²SCAN single point with density of states (12 atoms, 144 k-points, 1,152-point k-mesh for the density of states, spin-polarised): 27 s on 16 vCPUs (Intel Xeon).", "r²SCAN+SOC single point with density of states (12 atoms, 144 k-points, 1,152-point k-mesh for the density of states): 38 s on 16 vCPUs (AMD EPYC).", "Together these used 9.7 vCPU-hours."]}}